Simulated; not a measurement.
{"formula": "Sc4RuPd", "space_group": "P4/mmm", "property": "plasma frequency and Fermi velocity", "method": {"name": "r²SCAN", "program": "The DFT code and BoltzTraP2 26.3.1", "known_error": "In our tests on 28 metals, its plasma frequencies missed the measured ones by 13% in the median and were mostly too high, most of all in the magnets Fe and FeSn, at 1.7 and 2.6 times the measured."}, "notes": ["BoltzTraP2 interpolated the bands from 600 irreducible k-points. The sums over the Fermi surface are at 300 K, without spin–orbit coupling. The plasma frequency is Drude's, unscreened. All electrons are taken to have one mean free path λ, which isn't calculated. Correlations that make electrons heavier are left out.", "These are the figures of the magnetic order that is given, and can change much with that order.", "The remaining notes are on the crystal's structure and ground state.", "r²SCAN can give a metal moments that are too large, or that the real one lacks, and can choose the wrong order."], "caution": "The crystal's structure or ground state is in some doubt; see the notes after the results.", "values": {"plasma_frequency_eV": 2.81, "rms_fermi_velocity_1e5_m_per_s": 2.82, "resistivity_times_mean_free_path_1e-16_ohm_m2": 21.0, "lowest_plasma_frequency_eV": 1.45, "highest_plasma_frequency_eV": 3.28, "resistivity_times_mean_free_path_along_best_axis_1e-16_ohm_m2": 15.8, "resistivity_times_mean_free_path_along_worst_axis_1e-16_ohm_m2": 60.6}, "structure": {"cell": {"a": 3.298, "c": 10.89}, "sites": [["Sc", "2g", 0, 0, 0.3522], ["Sc", "2h", 0.5, 0.5, 0.1375], ["Ru", "1a", 0, 0, 0], ["Pd", "1d", 0.5, 0.5, 0.5]], "relaxed_in": "r²SCAN", "starting_structure": "a calculated one from the Alexandria database"}, "ground_state": {"method": "r²SCAN", "program": "dft", "energy_above_hull_meV_per_atom": 72, "magnetic_order": "antiferromagnetic", "kind_of_order_is_decided_in_this_method": false}, "notes_on_the_results": {"notes": ["The plasma frequency is 3.28 eV in the ab plane and 1.45 along c, with a root mean square of 2.81. On their own k-mesh, these sums have 0.75 states per eV and atom at the Fermi level.", "The resistivity times λ is 15.8 × 10⁻¹⁶ Ω m² in the ab plane and 60.6 along c, with a harmonic mean of 21.0.", "The remaining notes are on the crystal's structure and ground state.", "The magnetic order is undecided, since the lowest states are too close to rank with confidence."]}, "run_times": {"this_property": ["r²SCAN single point with band energies, 8 runs (12 atoms, 484 k-points, spin-polarised): from 30 s (bands at 56 k-points) to 65 s (bands at 320 k-points) on 16 vCPUs (AMD EPYC), summing to 6.0 min.", "BoltzTraP2, band interpolation and Boltzmann transport, 4 runs (12 atoms, 18 bands): from 5 s (56 irreducible k-points) to 8 s (600 irreducible k-points) on 4 vCPUs (AMD EPYC), summing to 26 s.", "Together these used 99 vCPU-minutes."]}}